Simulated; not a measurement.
{"film": "amorphous sp²-bonded BN", "guest": "Bi", "charge": "0", "method": "Plane-wave PAW DFT in our DFT code, at Γ, in fixed periodic cells with one added atom of the guest. Many starts were proposed by a learned potential, and r²SCAN found every structure here, with a cutoff of 330 eV, coarse grids and a held total spin. Energies are single points at those structures, with a free spin and the program's search for lower electronic states, in r²SCAN, r²SCAN+rVV10 and PBEsol at 570 eV, and in HSE06 and DD-PBE0 at 510 eV. (The cutoffs are smooth, and the program's warnings quote their upper ends, 10% higher.) Another method may prefer another site, spin or path than r²SCAN's. DD-PBE0 is PBE0 with 1/ε∞ of exact exchange, here 0.27. A full shell with a wide gap was tested for a magnetic state only in r²SCAN. There is no spin–orbit coupling, and no thermal or zero-point term. A cell's highest filled and lowest empty Kohn–Sham levels are given where they lie at the guest, shifted for its images, which can put them outside the gap.", "cells": "The film is modelled by 5 periodic cells, with no surface, which were chosen from 12 for a low energy and a wide gap. Each was built from chosen groups, with no dangling bond, by Wooten, Winer and Weaire's bond switching on our own rough springs, at a chosen 2.1 g/cm³, so its chemistry is assumed, and a deposited film has more defects. The learned potential PET-MAD-S 1.6 then relaxed each, with or without a brief anneal, and kept whichever of 20 or more local disturbances lowered it, and r²SCAN+rVV10 relaxed it to zero stress. This record uses 3 of them.", "check_against_measurements": "This film and charge haven't been checked. In the method's main check, which it missed, singly charged ions' barriers in SiO₂ and As₂Se₃ were about a quarter too low. Six looser comparisons were from 56% too low to 31% too high, and four disputed or doubtful measurements were missed by factors of 2 to 9.", "known_errors": "Cells' barriers scatter by a median 21% of their mean. A missed chain leaves a barrier too high, and a missed site too low. Searched twice as hard from another seed, 11 barriers under 2.8 eV moved by a mean of 7% (37% at worst). Higher ones are usually too high: 11 moved by a mean of 12% (39% at worst), mostly downwards. The RPA, at r²SCAN's structures, differed from 113 full shells' barriers by a mean of 4%, and VASP's r²SCAN from 14 barriers by 1%. In cells four times as large, 9 barriers at charge +1 moved by a mean of 1.4%, and 3 other saddles weren't found again. Real films have rarer and deeper traps, and other defects, than a few small cells do.", "film_alone": {"atoms_in_a_cell": {"B": 66, "N": 66}, "density_g_per_cm3": 2.14, "r²SCAN_permittivity_at_Γ_as_a_median_of_three_cells": {"static": 5.74, "optical": 3.69}, "gap_at_Γ_eV": {"r²SCAN": 2.53, "r²SCAN+rVV10": 2.5, "PBEsol": 1.99, "HSE06": 3.39, "DD-PBE0": 4.33}, "flaws_summed_over_these_cells": {"B with 4 bonds": 2}}, "definitions": "A cell's barrier is the highest top on the lowest chain of hops found that takes the guest from its lowest site to a site at least 10 Å away, and counts from the lowest site. The search, in r²SCAN, pulled the guest from the low sites in many directions, ran elastic bands between some of them, converged the saddles that mattered, and relaxed to both sides of each. The other methods were run only at the first site and r²SCAN's one or two highest tops, so they can miss their own highest. It's that atom's own barrier, with no field and no other defect. The charge is the whole cell's, and the barrier has no correction for its images. The film's strain energy is that of its atoms as they stand, with the guest taken away, over the untouched film. Its lasting change compares the last site with the first, each emptied and relaxed. Two of the film's atoms count as bonded up to 0.33 Å over their covalent radii's sum, unless both are Si, Ge, B or P and they share two or more N, O or C neighbours. A bond is listed as broken or made only if their distance also changes by over 0.5 Å, and a metal's contacts with metals, Si or Ge aren't listed.", "this_charge's_mean_energy_over_the_stablest_at_mid-gap_eV": {"r²SCAN": 0.0, "HSE06": 0.0}, "mean_barrier_eV": {"r²SCAN": 4.75, "r²SCAN+rVV10": 4.74, "PBEsol": 4.09, "HSE06": 4.68, "DD-PBE0": 4.72}, "methods_spread_percent_of_r²SCAN's": 14, "methods_agree_on_the_cells'_order": true, "rates": {"about": "log₁₀ of the rate a second of such a move, from each method's mean barrier, with an assumed prefactor of 10¹³ a second, no field, and the film and the charge unchanged. An error of 0.2 eV is 1.5 powers of ten at 400 °C.", "100 °C": {"r²SCAN": -51.2, "r²SCAN+rVV10": -51.0, "PBEsol": -42.2, "HSE06": -50.2, "DD-PBE0": -50.7, "r²SCAN's_slowest_and_fastest_cells": [-53.5, -48.1]}, "400 °C": {"r²SCAN": -22.6, "r²SCAN+rVV10": -22.5, "PBEsol": -17.6, "HSE06": -22.0, "DD-PBE0": -22.3, "r²SCAN's_slowest_and_fastest_cells": [-23.9, -20.9]}}, "by_cell": {"cell 1": {"search": "5 paths that a learned potential proposed, 318 pulls (35 of them drawing together atoms of the film that had lost a bond) and 8 bands met 109 sites and 20 converged saddles, in 18,006 force calls, of which the last 7,275 gained little or nothing.", "barrier_eV": {"r²SCAN": 4.92, "r²SCAN+rVV10": 4.93, "PBEsol": 4.36, "HSE06": 4.97, "DD-PBE0": 5.02}, "r²SCAN": {"lowest_site": {"film's_bonds_changed": {"broken": {"B–N": 1}, "made": {"B–N": 2}}, "neighbours_Å": "B 2.30, N 2.33", "guest's_Bader_charge_e": 0.65, "cell's_moment_μB": 1.0, "guest's_Hirshfeld_moment_μB": 0.72, "highest_filled_level": {"over_the_film's_valence_edge_eV": 0.15, "share_on_the_guest": 0.56}, "lowest_empty_level": {"over_the_film's_valence_edge_eV": 1.51, "share_on_the_guest": 0.55}, "film's_strain_energy_eV": 1.28, "atoms_within_3.6_Å_of_the_guest_xyz": "B -0.11 -2.20 0.66; N 1.76 -1.14 -1.01; B 1.79 -0.35 -2.28; N -1.91 -0.43 2.42; N 0.66 -3.12 -0.14; B 1.55 -2.57 -1.10; B -0.94 -1.44 2.73; B -1.58 0.97 2.65; B 3.06 -1.04 0.07; N 3.03 0.04 1.19; N -0.78 -2.62 1.83; N 0.83 -0.50 -3.37; N -2.31 1.91 1.84; N 2.62 0.83 -2.22"}, "highest_top": {"distance_from_the_lowest_site_Å": 3.2, "film's_bonds_changed_since_then": {"broken": {"B–N": 2}, "made": {"B–N": 2}}, "neighbours_Å": "N 2.36, N 2.44, N 2.70, B 2.80", "guest's_Bader_charge_e": 1.05, "cell's_moment_μB": 1.0, "guest's_Hirshfeld_moment_μB": 0.44, "film's_strain_energy_eV": 4.16, "atoms_within_3.6_Å_of_the_guest_xyz": "N 1.31 -0.47 -1.90; N 2.05 -0.53 1.20; N -2.03 -0.52 -1.71; B 1.11 1.03 -2.28; B -2.51 0.70 -1.03; B 1.77 -1.94 1.33; N -0.50 -2.49 -1.59; B 2.99 0.06 0.28; B -1.81 -1.97 -1.39; N 0.61 -2.33 2.11; N -3.08 0.92 0.33; B 0.55 -1.70 -2.70; B 2.04 0.11 2.53; N 0.75 0.01 3.17; N -0.10 1.28 -3.06; B 2.75 -0.94 -1.85; N 3.11 1.48 0.33; N -2.34 1.85 -1.83; B 0.31 -1.39 3.22; N 2.11 2.08 -1.99"}, "hops": [{"top_eV": 4.92, "neighbours_at_the_top_Å": "N 2.36, N 2.44, N 2.70, B 2.80", "next_site_eV": 3.71, "neighbours_there_Å": "N 2.21, N 2.37, B 2.56, N 2.65, N 2.68", "guest_moves_Å": 3.9, "film's_largest_move_Å": 1.4, "lesser_sites_passed": 2}, {"top_eV": 4.74, "top_is": "the highest point of a pull or a band, as no saddle converged", "neighbours_at_the_top_Å": "N 2.17, N 2.37, B 2.64", "next_site_eV": 4.29, "neighbours_there_Å": "N 2.34, B 2.43, B 2.63, N 2.70, B 2.72, B 2.73", "guest_moves_Å": 2.9, "film's_largest_move_Å": 0.6, "lesser_sites_passed": 1}, {"top_eV": 4.88, "neighbours_at_the_top_Å": "N 2.33, B 2.43, B 2.50, B 2.69, B 2.83", "next_site_eV": 3.02, "neighbours_there_Å": "N 2.56, N 2.68, B 2.73, B 2.78, B 2.87", "guest_moves_Å": 2.4, "film's_largest_move_Å": 1.6}, {"top_eV": 3.69, "neighbours_at_the_top_Å": "B 2.59, N 2.71", "next_site_eV": 3.15, "neighbours_there_Å": "B 2.38, N 2.39, N 2.51", "guest_moves_Å": 3.2, "film's_largest_move_Å": 0.3, "lesser_sites_passed": 2}], "film's_bonds_changed_at_the_end": {"broken": {"B–N": 2}, "made": {"B–N": 3}}}}, "cell 2": {"search": "10 paths that a learned potential proposed, 336 pulls (26 of them drawing together atoms of the film that had lost a bond) and 11 bands met 141 sites and 41 converged saddles, in 21,862 force calls, of which the last 7,499 gained little or nothing.", "barrier_eV": {"r²SCAN": 4.53, "r²SCAN+rVV10": 4.53, "PBEsol": 3.84, "HSE06": 4.43, "DD-PBE0": 4.48}, "r²SCAN": {"lowest_site": {"film's_bonds_changed": {"broken": {"B–N": 3}, "made": {"B–N": 4}}, "neighbours_Å": "N 2.55, B 2.56, N 2.62", "guest's_Bader_charge_e": 0.39, "cell's_moment_μB": 1.0, "guest's_Hirshfeld_moment_μB": 0.69, "highest_filled_level": {"over_the_film's_valence_edge_eV": 1.02, "share_on_the_guest": 0.56}, "film's_strain_energy_eV": -2.47, "atoms_within_3.6_Å_of_the_guest_xyz": "N 1.71 -0.47 1.84; B -0.53 2.09 -1.39; N -1.28 0.97 -2.06; N 0.53 -0.58 -2.82; B 0.63 -0.63 2.81; B -0.40 0.48 -3.11; N -1.39 2.93 -0.56; B 2.69 0.61 1.81; N 0.46 -3.19 0.81; B 1.89 2.70 0.41; B -2.72 0.67 -1.91; B -0.30 -2.78 1.93; N 0.65 2.67 -2.14; B -0.15 -3.52 -0.42"}, "highest_top": {"distance_from_the_lowest_site_Å": 4.8, "film's_bonds_changed_since_then": {"made": {"B–N": 1}}, "neighbours_Å": "B 2.28, B 2.40, B 2.42, N 2.46, N 2.49", "guest's_Bader_charge_e": 0.57, "cell's_moment_μB": 1.0, "guest's_Hirshfeld_moment_μB": 0.52, "film's_strain_energy_eV": -1.36, "atoms_within_3.6_Å_of_the_guest_xyz": "B 1.00 -0.21 -2.04; B -0.75 -0.47 2.24; B -0.91 -2.00 -1.01; N 0.18 0.80 2.32; N 0.28 -1.61 -1.88; N -2.23 -1.18 -0.79; B -0.43 2.03 1.78; N -2.13 -0.32 1.78; B 1.67 0.75 2.30; N 2.45 0.01 -1.71; N 0.17 0.51 -2.95; N -0.08 -1.69 2.60; B -2.81 -1.20 0.69; N 0.29 2.99 0.95; B 1.73 2.53 0.72; N 2.25 2.25 -0.63; B 3.09 1.01 -0.89; N -1.83 2.14 2.03; N 2.31 -0.54 2.58; B -2.68 0.98 2.04; B -2.98 -0.45 -1.81"}, "hops": [{"top_eV": 4.53, "neighbours_at_the_top_Å": "B 2.28, B 2.40, B 2.42, N 2.46, N 2.49", "next_site_eV": 1.34, "neighbours_there_Å": "N 2.42, B 2.45, N 2.75, B 2.83", "guest_moves_Å": 6.4, "film's_largest_move_Å": 0.4}, {"top_eV": 1.55, "neighbours_at_the_top_Å": "N 2.48, B 2.90", "next_site_eV": 0.9, "neighbours_there_Å": "N 2.51, B 2.64", "guest_moves_Å": 1.5, "film's_largest_move_Å": 0.3}, {"top_eV": 1.54, "neighbours_at_the_top_Å": "B 2.54, N 2.57, N 2.60, B 2.91", "next_site_eV": 1.0, "neighbours_there_Å": "N 2.33, B 2.47, N 2.68, B 2.68, B 2.78", "guest_moves_Å": 2.3, "film's_largest_move_Å": 0.3}, {"top_eV": 2.2, "top_is": "the highest point of a pull or a band, as no saddle converged", "neighbours_at_the_top_Å": "N 2.49, B 2.57, N 2.63, N 2.66, B 2.70", "next_site_eV": 0.23, "neighbours_there_Å": "B 2.42, N 2.46, N 2.47", "guest_moves_Å": 3.8, "film's_largest_move_Å": 0.4, "lesser_sites_passed": 1}, {"top_eV": 1.24, "neighbours_at_the_top_Å": "N 2.28, B 2.59, N 2.75", "next_site_eV": 0.0, "neighbours_there_Å": "N 2.55, B 2.56, N 2.62", "guest_moves_Å": 3.9, "film's_largest_move_Å": 0.3}], "film's_bonds_changed_at_the_end": "none", "lasting_change_in_the_film_eV": 0.0}}, "cell 3": {"search": "6 paths that a learned potential proposed, 373 pulls (74 of them drawing together atoms of the film that had lost a bond) and 6 bands met 161 sites and 29 converged saddles, in 22,871 force calls, of which the last 7,422 gained little or nothing.", "barrier_eV": {"r²SCAN": 4.79, "r²SCAN+rVV10": 4.78, "PBEsol": 4.07, "HSE06": 4.65, "DD-PBE0": 4.66}, "r²SCAN": {"lowest_site": {"film's_bonds_changed": {"broken": {"B–N": 7}, "made": {"B–N": 10, "B–B": 1}}, "neighbours_Å": "N 2.16, N 2.67", "guest's_Bader_charge_e": 1.11, "cell's_moment_μB": 1.0, "guest's_Hirshfeld_moment_μB": 0.75, "lowest_empty_level": {"over_the_film's_valence_edge_eV": 0.91, "share_on_the_guest": 0.61}, "film's_strain_energy_eV": -1.25, "atoms_within_3.6_Å_of_the_guest_xyz": "N -0.39 1.15 -1.78; N 0.57 -2.60 -0.21; B -0.74 0.40 -2.99; N -0.29 -0.99 -2.95; B 0.32 2.29 -2.26; B -0.78 -3.18 -0.05; N 1.97 -1.57 -2.16; B 1.43 -2.69 -1.39; B 1.60 -2.81 0.90; N 1.22 1.23 3.05; B -0.23 1.50 3.18; B 1.17 -0.99 -3.17"}, "highest_top": {"distance_from_the_lowest_site_Å": 4.8, "film's_bonds_changed_since_then": {"made": {"B–N": 1}}, "neighbours_Å": "N 2.30, N 2.36, N 2.54, B 2.67", "guest's_Bader_charge_e": 1.18, "cell's_moment_μB": 1.0, "guest's_Hirshfeld_moment_μB": 0.57, "highest_filled_level": {"over_the_film's_valence_edge_eV": -0.02, "share_on_the_guest": 0.4}, "lowest_empty_level": {"over_the_film's_valence_edge_eV": 1.05, "share_on_the_guest": 0.4}, "film's_strain_energy_eV": 1.16, "atoms_within_3.6_Å_of_the_guest_xyz": "N 0.65 -2.17 -0.39; N 2.09 0.15 -1.09; N -1.28 0.21 2.18; B -2.33 -0.23 1.27; B 1.99 -1.42 -1.23; B -0.71 1.54 2.15; B 1.60 1.27 -1.90; N 0.41 0.89 -2.69; N -2.76 0.79 0.36; B 0.18 -2.55 -1.70; B -2.19 2.15 0.43; B 3.10 -0.23 -0.09; N 0.61 1.75 2.59; N -1.29 2.55 1.41; B 0.52 -3.04 0.83; B 0.50 -0.51 -3.18; N 1.27 -1.78 -2.57; N -2.60 -1.67 1.37; B -2.03 -2.85 0.73"}, "hops": [{"top_eV": 4.79, "neighbours_at_the_top_Å": "N 2.30, N 2.36, N 2.54, B 2.67", "next_site_eV": 1.59, "neighbours_there_Å": "N 2.38, N 2.69, B 2.83", "guest_moves_Å": 10.8, "film's_largest_move_Å": 0.5, "lesser_sites_passed": 1}], "film's_bonds_changed_at_the_end": {"made": {"B–N": 1}}, "lasting_change_in_the_film_eV": 0.0}}}, "doubts": ["Some of these results are doubtful; see the notes after them."], "notes_on_the_results": {"doubts": ["At the lowest site in cell 1, the guest binds to or undoes a flaw of the cell's own (B with 4 bonds), which may hold some of the charge, and may be rarer in a real film.", "In cell 3 a clearly lower chain goes 9.5 Å, so the barrier depends much on the distance that is asked."]}, "run_times": ["further relaxations at one charge, in r²SCAN at the searches' cutoff, in our DFT code, 3 runs (133 atoms): 97 to 134 s each on one H100.", "a stretch of the search for hops, in r²SCAN at the searches' cutoff, in our DFT code, 6 runs (133 atoms): 582 to 2,924 s each on one H100.", "searches for saddles and their ends with a learned potential, and not DFT, 6 runs (133 atoms): 122 to 312 s each on one shared H100.", "saddles from proposed paths, in r²SCAN at the searches' cutoff, in our DFT code, 3 runs (133 atoms): 316 to 465 s each on one H100.", "single points in r²SCAN, with the search for lower states, in our DFT code, 11 runs (132 to 133 atoms): 98 to 653 s each on 8 vCPUs (AMD EPYC 9755).", "single points in r²SCAN, then r²SCAN+rVV10, then PBEsol, with the search for lower states, in our DFT code, 7 runs (133 atoms): 183 to 280 s each on 8 vCPUs (AMD EPYC 9755).", "single points in HSE06, then DD-PBE0, with the search for lower states, in our DFT code, 7 runs (133 atoms): 21 to 30 s each on one H100.", "relaxations of the film with the guest taken out, in r²SCAN at the searches' cutoff, in our DFT code, 3 runs (132 atoms): 271 to 892 s each on 4 vCPUs (AMD EPYC 9755)."]}